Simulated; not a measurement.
{"formula": "Nb2AlC", "space_group": "P6_3/mmc", "property": "the elastic constants, and the bulk, shear and Young's moduli", "method": {"name": "small strains, starting from the crystal as relaxed in MS2", "program": "VASP 6.6.1", "run_in": "MS2", "as_run": ["VASP strained the relaxed crystal, in MS2."], "in_general": "The cell is strained slightly along each independent direction, its atoms are relaxed, and the elastic constants are read from the stresses, in the ground state's own method and magnetic order. The moduli are Hill's means for a dense polycrystal at 0 K. They say how a perfect crystal gives at first, and nothing of when it yields or breaks. Our DFT code, VASP or ABINIT gives the forces and stresses, and our own scripts fit the constants to them. Outside our DFT code they also relax the atoms, and they correct VASP's stress for its cutoff."}, "notes": ["VASP strained the relaxed crystal, in MS2."], "structure": {"cell": {"a": 3.101, "c": 13.877}, "sites": [["Nb", "4f", "1/3", "2/3", 0.5894], ["Al", "2c", "1/3", "2/3", 0.25], ["C", "2a", 0, 0, 0]], "relaxed_in": "MS2", "starting_structure": "a calculated one from the Materials Project"}, "values": {"bulk_modulus_in_GPa": 185, "shear_modulus_in_GPa": 123, "Young's_modulus_in_GPa": 302}, "notes_on_the_results": {"notes": ["Elastic constants in GPa (atoms relaxed under strains of about 2%, x along a and y in the plane of a and b): C₁₁ = 330, C₁₂ = 98.5, C₁₃ = 125, C₃₃ = 310, C₄₄ = 150.", "A polycrystal, by Hill's mean: bulk modulus 185 GPa, shear modulus 123 GPa, Young's modulus 302 GPa, Poisson's ratio 0.23."]}, "run_times": {"this_calculation": ["The learned potential PET-OMat, finite-difference Hessian to precondition DFT's relaxation, 4 runs (8 atoms): 11 s each on 4 vCPUs (AMD EPYC), summing to 44 s.", "VASP, MS2 relaxation in a fixed cell for the elastic constants, 2 runs (8 atoms, 2,420 k-points): 4.5 min (2 steps) and 6.2 min (3 steps) on 16 vCPUs (AMD EPYC).", "VASP, MS2 relaxation in a fixed cell for the elastic constants, 2 runs (8 atoms, 2,420 k-points, 3 steps): 27 min each on 32 vCPUs.", "Together these used 32 vCPU-hours."]}}